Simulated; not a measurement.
{"formula": "Rb4Bi2O5", "space_group": "Cm", "property": "Bader charges", "method": {"name": "r²SCAN, with Bader's analysis of the density", "program": "our DFT code", "known_error": "In our tests on over 100 crystals, our DFT code's and VASP's mean charges of an element differed by 0.01 e in the median, and by about 0.3 e at most, in perchlorates, where our DFT code's match a calculation with all the electrons."}, "notes": ["A Bader charge is not an oxidation state: in a salt it's usually smaller, and in an alloy it also counts how the atoms share the space.", "Our own script averages the atoms' charges, and gives any maximum of the density on a bond between two like atoms of a non-metal or metalloid to those atoms.", "The values leave out spin–orbit coupling."], "structure": {"cell": {"a": 10.012, "b": 6.773, "c": 8.088, "beta": 99.18}, "sites": [["Rb", "2a", 0, 0, 0], ["Rb", "2a", 0.0156, 0, 0.5131], ["Rb", "2a", 0.3343, 0, 0.363], ["Rb", "2a", 0.6603, 0, 0.633], ["Bi", "2a", 0.3627, 0, 0.8413], ["Bi", "2a", 0.6688, 0, 0.1898], ["O", "2a", 0.5725, 0, 0.9387], ["O", "4b", 0.0695, 0.2718, 0.2776], ["O", "4b", 0.3755, 0.2253, 0.6806]], "relaxed_in": "r²SCAN", "starting_structure": "a calculated one from the Open Quantum Materials Database"}, "values": {"mean_charges_e": {"Rb": 0.84, "Bi": 1.53, "O": -1.28}, "mean_basin_volumes_Å3": {"Rb": 27.4, "Bi": 31.4, "O": 19.7}}, "ground_state": {"method": "r²SCAN", "program": "our DFT code", "energy_above_hull_meV_per_atom": 30, "magnetic_order": "none"}, "notes_on_the_results": {"notes": ["The remaining notes are on the crystal's structure and ground state.", "Another structure of this formula, one built by analogy in space group P-1, lies 21 meV per atom below the crystal.", "Without spin–orbit coupling, a wide gap in r²SCAN of an oxide of Bi is typically within about 10% of the measured edge of absorption."]}, "run_times": {"this_property": ["Our DFT code, r²SCAN single point with Bader charges (11 atoms, 144 k-points): 57 s on 4 vCPUs (Intel Xeon)."]}}